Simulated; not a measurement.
{"formula": "MgFe2Br8", "space_group": "C2/m", "property": "magnetic ground state among collinear orders", "method": {"name": "r²SCAN+U+rVV10 (U = 2.5 eV on Fe)", "program": "dft", "known_error": "On oxides and halides with a U in our tests, it told rightly whether a magnet has a net moment or is an antiferromagnet in 158 of 184, missed measured ordered moments by 0.3 μB on average, and gave an order to 10 of 11 that really have none. Its competing phases and elements may have used any of our builds. Put on one zero, their energies agreed within 0.13 meV per atom in nine of ten, but about one magnetic run in fifty ended in another state."}, "notes": ["The moments are spins alone, and a site's is that within a sphere whose radius is about 0.4 of its atom's shortest bond.", "A label such as Br1 counts that element's sites, in the structure's order.", "In our tests on five chlorides and bromides, the gap in r²SCAN with a U was up to 1.5 eV too narrow."], "caution": "Some of these results are doubtful; see the notes after them.", "structure": {"cell": {"a": 13.39, "b": 7.876, "c": 6.335, "beta": 92.93}, "sites": [["Mg", "2a", 0, 0, 0], ["Fe", "4i", 0.1747, 0, 0.6222], ["Br", "4i", 0.1715, 0, 0.2479], ["Br", "4i", 0.3396, 0, 0.7394], ["Br", "8j", 0.0838, 0.2327, 0.7606]], "relaxed_in": "r²SCAN+U+rVV10 (U = 2.5 eV on Fe)", "starting_structure": "a calculated one from the Open Quantum Materials Database"}, "values": {"magnetic_order": "antiferromagnetic", "kind_of_order_is_decided_in_this_method": true, "net_moment_μB_per_formula_unit": 0.0, "site_moments_μB": {"Fe": [3.85, -3.85], "Br1": [0.12, -0.12], "Br2": [0.18, -0.18], "Br3": [0.12, -0.12]}, "list_of_orders": [{"order": "the ground state's order (spins opposed in all of the Fe–Fe pairs at 4.72 Å, none at 4.85 Å and none at 6.34 Å)", "energy_meV_per_magnetic_atom": -14.0}, {"order": "spins opposed in all of the Fe–Fe pairs at 4.72 Å, all at 4.85 Å and none at 6.34 Å", "energy_meV_per_magnetic_atom": -12.5}, {"order": "spins opposed in none of the Fe–Fe pairs at 4.72 Å, all at 4.85 Å and all at 6.34 Å", "energy_meV_per_magnetic_atom": -12.0}, {"order": "spins opposed in half of the Fe–Fe pairs at 4.72 Å, all at 4.85 Å and none at 6.34 Å", "energy_meV_per_magnetic_atom": -11.9}, {"order": "parallel spins", "energy_meV_per_magnetic_atom": 0}]}, "ground_state": {"method": "r²SCAN+U+rVV10", "program": "dft", "energy_above_hull_meV_per_atom": 52}, "notes_on_the_results": {"notes": ["By their coarse meshes of k-points, the list's energies can be several meV off.", "The crystal's relaxation moved far from the starting structure.", "Spins are opposed in all of the Fe–Fe pairs at 4.72 Å and in none at 4.85 Å. The spins form alternating (010) layers, 3.9 Å apart.", "This is the lowest state found from 18 collinear starts. The list's distances and energies, per Fe, are from rougher runs with fewer k-points, on the structure relaxed from parallel spins. With the two compared states relaxed and with the full k-points, this state lies 14.8 meV per Fe below parallel spins. The list leaves out further states, from −9.9 up."]}}